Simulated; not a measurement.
{"formula": "C8H16N2O12Se2V2", "space_group": "P-1", "property": "orbital make-up of the electronic states", "method": {"name": "r²SCAN+rVV10, with Löwdin's projections of the states", "program": "our DFT code", "known_error": "In our tests on 61 crystals, our DFT code and VASP agreed within 0.05 eV on a centre and 1 point on a share nine times in ten, but another choice of orbitals often changes a share by 10 to 60% of itself, and typically moves a centre by 0.1 eV, or by 0.3 for an early metal's d and 0.7 for a metal's p."}, "notes": ["Our DFT code projects the states on free atoms' orbitals, made orthogonal by Löwdin's method, and our own script averages over energy, so counts and shares are approximate.", "A shell's centre is the mean energy of the middle 80% of its filled states, over all its element's atoms, and its marks are the means around their 10% and 90% points. Its count includes its share of the bonds, so a formally empty shell has one too.", "Energies are from the valence-band top, and states are counted down to −12 eV. A shell may have gaps between its marks, so its centre is a mean and needn't be a level. Weight in a distant band can pull a mark far out, and the centre too.", "The shares of the highest filled and the lowest empty state are means over any states that are degenerate with them. Those within 0.3 eV can differ, since a flatter band nearby can outweigh that state.", "The rest of the states lies in shells that aren't named, such as most elements' outer s, or in no orbital, as between the atoms. Most metals' empty p shells aren't projected on, so their neighbours' counts and shares take in part of that weight.", "These states are calculated without spin–orbit coupling, which would split Se 4p.", "The remaining notes are on the crystal's structure and ground state.", "Without a U, the gap in r²SCAN+rVV10 of a compound with moments on an open d shell can be several times too narrow.", "r²SCAN+rVV10 can choose the wrong magnetic order, or give one to a crystal that really has none."], "caution": "Some of these results are doubtful; see the notes after them.", "structure": {"cell": {"a": 6.232, "b": 7.753, "c": 9.117, "alpha": 89.44, "beta": 105.49, "gamma": 105.82}, "sites": [["N", "2i", 0.0977, 0.0277, 0.1654], ["H", "2i", 0.0207, 0.1533, 0.6796], ["H", "2i", 0.0267, 0.7633, 0.0794], ["H", "2i", 0.0708, 0.08, 0.3841], ["H", "2i", 0.1508, 0.8348, 0.8464], ["H", "2i", 0.2196, 0.152, 0.1774], ["H", "2i", 0.2826, 0.967, 0.3792], ["H", "2i", 0.2637, 0.067, 0.9055], ["H", "2i", 0.3245, 0.8861, 0.1287], ["V", "2i", 0.3284, 0.6101, 0.7056], ["C", "2i", 0.108, 0.9752, 0.3247], ["C", "2i", 0.1322, 0.9437, 0.9116], ["C", "2i", 0.1488, 0.8931, 0.0739], ["C", "2i", 0.4762, 0.4025, 0.9712], ["O", "2i", 0.0271, 0.5233, 0.7538], ["O", "2i", 0.2297, 0.4421, 0.5248], ["O", "2i", 0.3216, 0.8009, 0.639], ["O", "2i", 0.3384, 0.3712, 0.277], ["O", "2i", 0.3788, 0.3607, 0.8334], ["O", "2i", 0.4604, 0.7028, 0.9301], ["Se", "2i", 0.2517, 0.5312, 0.3553]], "relaxed_in": "r²SCAN+rVV10", "starting_structure": "a measured one from the Crystallography Open Database"}, "values": {"filled_shells": {"N 2p": {"electrons_per_atom": 2.5, "centre_eV": -7.86, "lower_mark_eV": -10.4, "upper_mark_eV": -5.0}, "H 1s": {"electrons_per_atom": 0.6, "centre_eV": -6.54, "lower_mark_eV": -9.2, "upper_mark_eV": -5.1}, "V 3d": {"electrons_per_atom": 3.0, "centre_eV": -3.39, "lower_mark_eV": -6.6, "upper_mark_eV": 0.0}, "C 2p": {"electrons_per_atom": 2.5, "centre_eV": -6.82, "lower_mark_eV": -9.2, "upper_mark_eV": -4.9}, "O 2p": {"electrons_per_atom": 4.7, "centre_eV": -4.45, "lower_mark_eV": -7.9, "upper_mark_eV": -2.5}, "Se 4p": {"electrons_per_atom": 2.0, "centre_eV": -6.43, "lower_mark_eV": -7.7, "upper_mark_eV": -2.7}}, "shares_within_0.3_eV_of_the_valence_band_top_percent": {"V 3d": 78, "O 2p": 15, "Se 4p": 3, "C 2p": 2, "the rest": 2}, "shares_within_0.3_eV_of_the_conduction_band_bottom_percent": {"V 3d": 37, "O 2p": 34, "C 2p": 23, "Se 4p": 2, "H 1s": 1, "the rest": 4}, "shares_of_the_highest_filled_state_percent": {"V 3d": 76, "O 2p": 18, "Se 4p": 2, "C 2p": 2, "the rest": 2}, "shares_of_the_lowest_empty_state_percent": {"O 2p": 39, "C 2p": 38, "V 3d": 17, "Se 4p": 2, "H 1s": 1, "the rest": 4}}, "ground_state": {"method": "r²SCAN+rVV10", "program": "our DFT code", "energy_above_hull_meV_per_atom": 217, "magnetic_order": "antiferromagnetic"}, "notes_on_the_results": {"notes": ["What a shell has below the lowest energy that is counted, as in the 2s bands of N, O and F, is left out, so its count can be short. That limit may run through a band here, so the marks and centres of N 2p may depend on it."]}, "run_times": {"this_property": ["Our DFT code, r²SCAN+rVV10 single point with density of states (84 atoms, 36 k-points, 280-point k-mesh for the density of states, spin-polarised): 6.7 min on 16 vCPUs (AMD EPYC)."]}}